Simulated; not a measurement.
{"formula": "Ba3SiAs4", "space_group": "Pnma", "property": "band gap", "method": {"name": "HSE06, without phonons or spin–orbit coupling, but for the values that name the coupling", "program": "dft", "known_error": "In our tests on 150 semiconductors to which it gave 1 to 4 eV, HSE06 missed the measured gap by 0.3 eV on average, and was up to about 1 eV too narrow in ionic ones."}, "notes": ["HSE06's band edges were sought on its k-mesh, at points where the ground state's bands lie at or near their edges, and where its own levels pointed to a narrower gap. So a place that symmetry doesn't fix is usually taken from those bands, and is only rough.", "Coordinates of k are in the reciprocal axes of the conventional cell."], "structure": {"cell": {"a": 8.595, "b": 10.958, "c": 10.051}, "sites": [["Ba", "4c", 0.1645, 0.25, 0.0892], ["Ba", "8d", 0.0301, 0.547, 0.3126], ["Si", "4c", 0.2722, 0.25, 0.5545], ["As", "4c", 0.051, 0.25, 0.4184], ["As", "4c", 0.2146, 0.25, 0.7771], ["As", "8d", 0.1335, 0.551, 0.9709]], "relaxed_in": "r²SCAN+rVV10", "starting_structure": "a calculated one from the Alexandria database"}, "values": {"band_gap_eV": 1.64, "gap_type": "indirect", "valence_top_at": "zone-boundary point k = (0.5, 0, 0)", "conduction_bottom_at": "near k = (0, 0.29, 0.42)", "least_direct_gap_eV": 1.74, "least_direct_gap_at": "near k = (0.47, 0.08, 0)", "band_gap_with_spin_orbit_eV": 1.6}, "ground_state": {"method": "r²SCAN+rVV10", "program": "dft", "energy_above_hull_meV_per_atom": 9, "band_gap_eV": 1.32, "magnetic_order": "none"}, "notes_on_the_results": {"notes": ["The gap with spin–orbit coupling is HSE06's, less the 0.04 eV that the coupling takes from the gap in r²SCAN on this structure."]}, "run_times": {"this_property": ["HSE06 single point with band energies (32 atoms, 8 k-points, bands at 9 k-points): 57 s on 32 vCPUs (AMD EPYC).", "r²SCAN single point, 2 runs (32 atoms): 9 s (3×3×3 k-mesh) and 17 s (54 k-points) on 16 vCPUs (AMD EPYC).", "r²SCAN single point with band energies, 6 runs (32 atoms, 3×3×3 k-mesh): from 15 s (bands at 10 k-points) to 34 s (bands at 49 k-points) on 16 vCPUs, summing to 2.2 min.", "r²SCAN+SOC single point with band energies (32 atoms, 3×3×3 k-mesh, with a search for the band edges over many further k-points): 79 s on 16 vCPUs (AMD EPYC).", "Together these used 94 vCPU-minutes.", "Of these, the runs added for a study of the band edges with spin–orbit coupling (methods run: r²SCAN, r²SCAN+SOC) used 63 vCPU-minutes.", "A calculation may also rest on runs that weren't added for it."]}}